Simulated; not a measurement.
{"material": "amorphous Ti₆₄Hf₁₄Nb₁₃Si₉ oxide", "nominal_atomic_percent": {"Hf": 4.57, "Nb": 4.24, "O": 67.37, "Si": 2.94, "Ti": 20.88}, "how_its_cells_were_made": "The learned potential PET-MAD-S 1.6 cooled 6 melts of about 100 atoms (starting temperature 3000 to 3300 K) at 66 to 74 K/ps, with its pressure corrected to DFT's, to 45% of their starting temperature, and then to 300 K in a few ps. VASP, in r²SCAN+rVV10 without spin, then relaxed each glass's atoms and volume at 0 K. Springs kept the hot anions from pairing. So fast a quench leaves more disorder than a real glass has, and the composition may really crystallise or unmix.", "cell": "Number 1 of 6. One cell's values scatter about the glass's.", "atoms_in_the_cell": {"Hf": 5, "Nb": 4, "O": 68, "Si": 3, "Ti": 21}, "structure": {"method": "A learned potential's quench, last relaxed in r²SCAN+rVV10 by our DFT code.", "cubic_cell_side_angstrom": 10.704, "positions_angstrom": {"Hf": [[0.83, 5.37, 1.26], [1.08, 1.49, 1.46], [2.41, 9.27, 1.72], [6.34, 5.85, 8.41], [3.57, 1.49, 7.35]], "Nb": [[9.63, 3.58, 6.58], [8.03, 0.74, 10.19], [1.37, 7.43, 8.88], [10.19, 10.61, 6.16]], "O": [[6.24, 1.4, 0.19], [3.06, 8.4, 9.31], [3.09, 2.29, 1.27], [9.89, 5.06, 10.55], [5.56, 8.1, 4.43], [6.36, 3.85, 8.24], [5.93, 9.33, 9.8], [1.97, 8.19, 7.03], [2.8, 3.36, 8.04], [1.99, 5.77, 8.16], [3.71, 3.57, 3.79], [8.02, 2.59, 6.68], [10.45, 1.98, 5.72], [2.19, 0.06, 8.09], [6.71, 10.33, 3.35], [5.07, 8.24, 7.36], [1.1, 6.95, 10.64], [1.05, 10.26, 5.26], [3.49, 7.5, 1.3], [4.87, 3.86, 10.54], [4.96, 6.58, 9.55], [1.29, 2.16, 10.02], [7.7, 4.67, 1.76], [9.5, 8.94, 6.68], [9.02, 0.32, 4.69], [1.39, 10.46, 0.38], [7.46, 7.57, 7.88], [2.52, 1.97, 5.63], [8.22, 2.78, 10.32], [4.43, 0.96, 3.78], [9.91, 1.13, 10.41], [9.82, 6.4, 2.12], [3.93, 9.18, 3.19], [6.55, 9.76, 6.08], [4.73, 10.57, 8.14], [10.18, 0.71, 2.46], [7.98, 7.3, 5.19], [3.9, 1.65, 9.43], [4.05, 9.99, 0.57], [6.84, 1.12, 8.43], [9.18, 8.79, 3.04], [5.94, 3.06, 2.12], [1.02, 8.12, 2.54], [7.22, 5.3, 10.18], [10.55, 7.09, 4.64], [3.73, 10.32, 5.84], [5.96, 7.68, 1.35], [8.09, 10.38, 0.96], [6.4, 3.83, 4.64], [2.28, 4.65, 0.12], [1.54, 5.1, 3.16], [0.16, 9.11, 9.18], [10.26, 6.97, 8.04], [8.95, 5.3, 6.58], [1.03, 2.48, 3.5], [10.21, 3.49, 8.34], [8.15, 1.93, 2.95], [3.25, 4.82, 5.87], [2.11, 0.25, 2.81], [10.32, 0.66, 7.87], [5.76, 5.92, 6.34], [5.29, 2.14, 6.6], [9.24, 3.73, 4.31], [4.85, 5.86, 3.5], [0.93, 4.29, 6.12], [0.13, 3.36, 1.24], [8.21, 9.96, 8.86], [8.7, 7.61, 10.44]], "Si": [[2.22, 4.58, 7.12], [10.31, 7.63, 3.11], [6.61, 2.45, 7.48]], "Ti": [[8.56, 6.0, 0.59], [1.91, 3.88, 4.37], [6.56, 3.6, 0.36], [10.14, 3.1, 10.16], [3.39, 9.08, 7.52], [8.51, 10.44, 2.8], [9.88, 1.98, 3.91], [6.41, 7.7, 5.95], [4.79, 7.51, 2.69], [0.81, 0.25, 9.27], [4.77, 8.02, 10.61], [4.95, 4.84, 4.94], [2.57, 0.48, 4.63], [9.15, 8.29, 8.84], [3.12, 3.26, 10.17], [4.93, 0.3, 10.11], [9.51, 7.06, 6.11], [4.36, 2.36, 2.61], [6.43, 9.73, 7.93], [5.34, 10.04, 4.38], [7.62, 3.6, 3.3]]}}, "density": {"method": "The volume that VASP's r²SCAN+rVV10 gave after the learned potential's quench.", "known_error": "It was 4% from the measured density (root mean square) in 45 oxide glasses and dense films.", "g_per_cm3": 4.66}, "thermal_conductivity": {"method": "Calculated by the harmonic theory of Allen and Feldman, in r²SCAN+rVV10 without spin, by our plane-wave PAW DFT code. That relaxed the cell's atoms again at its volume, to 0.003 eV/Å, and found its force constants by perturbation theory, at 500 eV and Γ. They were interpolated to 4×4×4 wavevectors, with the long-ranged forces of the Born charges. A mode's diffusivity sums its couplings to the others by the heat flux, and we gave that sum's delta function a Gaussian's standard deviation of 1.2 meV, which is four spacings of the lower half of the modes. The modes have Bose–Einstein statistics, and the structure is frozen at every temperature. Anharmonicity, the long free paths of sound waves, any electrons' heat and a film's interfaces are left out.", "known_error": "It usually reads low, and it failed its check on films. For about 55 bulk oxide glasses at room temperature, it gave a median 0.8 of the measured value, and 0.65 to 1.1 for eight in ten. About a quarter of those were measured as diffusivities, which we multiplied by our own heat capacities. For 19 oxide and nitride films the median was 0.8 too, but that range was 0.5 to 1.6, and it predicted the changes between one laboratory's films no better than assuming none. In–Zn and In–Ga–Zn oxides read 0.45 to 0.75, and no oxide of Hf or Zr could be checked. Other temperatures are nearly unchecked, and the cold values can be much lower still, as Si₃N₄'s was at 100 K.", "at_300_k_w_per_m_k": 0.953, "along_x_y_and_z_at_300_k_w_per_m_k": [0.939, 0.907, 1.01], "by_temperature_w_per_m_k": {"100 K": 0.439, "150 K": 0.629, "200 K": 0.771, "250 K": 0.876, "300 K": 0.953, "400 K": 1.05, "500 K": 1.11, "600 K": 1.15}}, "dielectric_response": {"method": "Perturbation theory in r²SCAN+rVV10 by our DFT code, on a shifted 2×2×2 mesh, with the ions' part from the harmonic modes at Γ. One soft mode can dominate that part in a cell.", "known_error": "These weren't themselves checked against measurements. In 356 oxide cells both constants were a median 2% above those of a method in VASP, whose static constant erred by about 25% against measured oxides. That one was 1.6 to 1.8 times too high for five of nine films with much La or Zr, and only 0.4 to 0.6 of the four highest measured constants, those of Nb₂O₅, SrTa₂O₆, LaLuO₃ and a bismuth borate.", "electronic_dielectric_constant": 4.83, "static_dielectric_constant": 23.6, "mean_born_charges_e": {"Hf": 5.4, "Nb": 6.16, "O": -2.52, "Si": 4.26, "Ti": 5.08}}, "run_times": ["r²SCAN+rVV10 relaxation, perturbation theory with a field and Allen–Feldman sums in our DFT code (101 atoms): 590 s on 16 vCPUs (AMD EPYC)."]}